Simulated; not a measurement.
{"formula": "InAlN2", "space_group": "Pna2_1", "property": "point defect", "of": {"defect": "O on N's site", "site": ["N", "4a", 0.0596, 0.6032, 0.3545]}, "method": {"name": "r²SCAN supercell at one k-point, searched from several starting structures in PBEsol, relaxed in VASP, given its energies by single points in our DFT code, corrected for its size, and set against HSE06's band edges", "program": "VASP 6.6.1 for the supercells' structures, with our DFT code for their energies, our DFT code for the band edges and the permittivity, and pydefect 0.10.1 for the correction", "known_error": "Twenty donors' levels were 0.15 eV from measured ones on average, but the seven deeper than 0.1 eV were 0.4 off and the worst 1.4; formation energies were 0.5 eV off for Schottky and Frenkel pairs, nearly all in halides, and a like calculation of neutral oxygen vacancies was 0.8 eV off. All those tests but the oxygen vacancies' had VASP's energies for the supercells, and not our DFT code's. The cells weren't relaxed again in our DFT code, which would usually change the energies only slightly."}, "notes": ["The remaining notes are on the crystal's structure and ground state.", "The gap in r²SCAN is typically 20 to 30% too narrow, by our tests."], "caution": "Some of these results are doubtful; see the notes after them.", "values": {"host_band_gap_eV": 2.78, "stable_charges": [1, 0], "transition_levels": [{"charges": "+1/0", "above_valence_band_eV": 2.75, "below_conduction_band_eV": 0.03, "kind": "shallow donor"}], "formation_energy_with_fermi_level_at_valence_band_top_eV": {"+1": -1.64, "0": 1.11}, "formation_energy_with_fermi_level_in_mid_gap_eV": -0.25, "growth_for_these_energies": {"chemical_potentials_from_elements_at_0_K_eV": {"O": -3.47, "N": -0.2}, "in_equilibrium_with": ["the phases into which the crystal would decompose, in its place", "elemental In", "solid AlN from the Materials Project", "solid Al₂O₃ from the Materials Project"]}}, "structure": {"cell": {"a": 5.714, "b": 6.646, "c": 5.359}, "sites": [["In", "4a", 0.0908, 0.1235, 0], ["Al", "4a", 0.0761, 0.6256, 0.0028], ["N", "4a", 0.0596, 0.6032, 0.3545], ["N", "4a", 0.1042, 0.147, 0.4061]], "relaxed_in": "r²SCAN", "starting_structure": "a calculated one from the Materials Project"}, "ground_state": {"method": "r²SCAN", "program": "our DFT code", "energy_above_hull_meV_per_atom": 14, "magnetic_order": "none"}, "notes_on_the_results": {"notes": ["Charges from +1 to −1 were calculated, in a supercell of 64 atoms whose images lie 10.3 Å apart. There, at one mean-value k-point, away from Γ, VASP relaxed ten defect structures with PBEsol, and then, with r²SCAN, the best at each charge that the defect held. A relaxation stops, often at its first step in the second functional, once it is predicted to gain under 4 meV more in the first or 8 meV in the second, and that gain is counted. One that runs out of steps may have up to 50 meV left. The size correction (after Kumagai and Oba) uses a static permittivity of 9.7 to 11.2 by axis. Of two sites it is on the one that is lowest at a charge of +1, by 0.08 eV in PBEsol. Its other charges were started only there, and on another site its levels may differ.", "Aligned by the mean electrostatic potential, HSE06's valence-band top lies 0.59 eV below r²SCAN's, and its conduction-band bottom 0.12 eV above r²SCAN's, whose gap is 2.07 eV with the supercell's settings. Unless it is said below, a deep level stays put while those edges move, so its depth changes by that edge's shift.", "The formation energies and levels are from single points in our DFT code with r²SCAN, at the same k-point, on the structures that VASP relaxed: the perfect cell's and the defect's at charges of +1, 0 and −1. The elements' energies are our DFT code's too, as the chemical potentials are. The structures, the spins, the orbitals that decide which states count and the band masses are VASP's. So are r²SCAN's own gap and band edges above.", "The level (+1/0) is shallow: no deeper state of its electron was found by a search that began in PBEsol, and a hydrogen-like model with a calculated band mass of 0.23 free-electron masses binds it by roughly 0.03 eV.", "At a charge of +1, it has 2 Al at 1.90 Å and 2 In at 2.25 Å, where N had 2 Al at 1.89 Å and 2 In at 2.15 Å.", "By these energies the crystal can't form from N₂ at 1000 K and 1 bar (−1.03 eV for N), so, of the growths that its competing phases allow, the one that needs the least of that gas is taken, whether or not it is the best. These energies put the crystal 14 meV per atom above its competing phases of other formulas, which is within the functional's error, so it is taken as level with them, which narrows the chemical potentials' range or fixes them.", "With the Fermi level at the valence-band top, the formation energy is 5.12 eV at a charge of −1. By these runs that charge is never stable, and in a larger cell the defect may not keep it.", "With the Fermi level less than 1.64 eV above the valence-band top its energy is below zero, so it would form until it had pushed the Fermi level back.", "Only the nearest neighbours are listed, so longer bonds may be left out. HSE06 often makes so wide a gap too narrow, by a few tenths of an eV or, in the widest, by over 2 eV, so levels may lie further from one edge or both than is given, and one just inside the true gap may be missed. The edges' error also passes into the formation energies of charged states, and of those with a shallow or localised carrier."]}, "run_times": {"this_property": ["Our DFT code, r²SCAN single point, 5 runs: from 12 s (16 atoms, 48 k-points) to 76 s (64 atoms, 1 k-point, spin-polarised) on 4 vCPUs (Intel Xeon), summing to 3.0 min.", "Our DFT code, HSE06 single point with band energies (16 atoms, 54 k-points, bands at 2 k-points): 54 s on 16 vCPUs (AMD EPYC).", "Our DFT code, r²SCAN single point with band energies (16 atoms, 108 k-points, bands at 4 k-points): 10 s on 4 vCPUs (AMD EPYC 9R45).", "Our DFT code, r²SCAN DFPT Γ-point phonons, permittivity and Born charges with their ground state (16 atoms, 72 k-points, further k-points of its own for the field's response): 5 s on one H100 GPU.", "pydefect, finite-size charge corrections, 12 runs: 2 s each on 4 vCPUs (AMD EPYC), summing to 24 s.", "Its runs, timed or not, include those on the perfect crystal, and any on an element, but not those behind its hull of competing phases."]}}